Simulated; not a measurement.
{"formula": "PdPt14Ga", "space_group": "Amm2", "property": "relaxed structure and formation energy", "method": {"name": "r²SCAN", "program": "dft", "known_error": "On alloys and other crystals with few anions or none in our tests, it missed measured formation enthalpies by 0.05 eV per atom and volumes by 1.5% on average. Its competing phases and elements may have used any of our builds. Put on one zero, their energies agreed within 0.13 meV per atom in nine of ten, but about one magnetic run in fifty ended in another state."}, "notes": ["A learned potential took the relaxation's first steps, and DFT finished it. No distortion of lower symmetry was looked for, except any that an order of spins or orbitals brings, so the crystal may be unstable against one.", "The values with spin–orbit coupling rest on a further run, with no atom moved. All the others leave it out.", "The hull is built from a list of measured and predicted phases of these elements, in the same method. Most of those were relaxed by a learned potential and then loosely by DFT, which in a few left the potential's cell as it was.", "In our tests the cohesive energies of 22 transition metals missed by 0.4 eV per atom on average, and a compound carries its elements' errors in proportion.", "The states at the Fermi level are averaged over about 0.1 eV.", "A label such as Pt1 counts that element's sites, in the structure's order.", "The formation energy is relative to fcc Pd (ferromagnetic in r²SCAN, unlike the real metal; the moments lower that metal by about 10 meV per Pd atom), fcc Pt and α-Ga.", "Our list of phases has no other structure of this formula, so none was compared."], "structure": {"cell": {"a": 9.241, "b": 5.504, "c": 9.576}, "sites": [["Pd", "2a", 0, 0, 0], ["Pt", "2b", 0.5, 0, 0.182], ["Pt", "2b", 0.5, 0, 0.6803], ["Pt", "4c", 0.2421, 0, 0.3433], ["Pt", "4c", 0.2497, 0, 0.8412], ["Pt", "4d", 0, 0.2482, 0.7504], ["Pt", "4e", 0.5, 0.2497, 0.4312], ["Pt", "8f", 0.2461, 0.2494, 0.5912], ["Ga", "2a", 0, 0, 0.5048]], "relaxed_in": "r²SCAN", "before_relaxation": {"source": "a calculated one from the Alexandria database", "space_group": "Amm2", "cell": {"a": 9.292, "b": 5.564, "c": 9.667}, "sites": [["Pd", "2a", 0, 0, 0], ["Pt", "2b", 0.5, 0, 0.1729], ["Pt", "2b", 0.5, 0, 0.6718], ["Pt", "4c", 0.244, 0, 0.3383], ["Pt", "4c", 0.2501, 0, 0.837], ["Pt", "4d", 0, 0.2482, 0.7507], ["Pt", "4e", 0.5, 0.2493, 0.4226], ["Pt", "8f", 0.2463, 0.249, 0.5867], ["Ga", "2a", 0, 0, 0.5033]]}}, "values": {"formation_energy_eV_per_atom": -0.089, "energy_above_hull_meV_per_atom": 38, "cohesive_energy_eV_per_atom": 5.49, "band_gap_eV": 0.0, "states_at_fermi_level_per_eV_per_atom": 1.52, "unenhanced_sommerfeld_coefficient_mJ_per_K2_per_mol_of_atoms": 3.59, "density_g_per_cm3": 19.82, "volume_Å3_per_atom": 15.22, "magnetic_order": "none", "formation_energy_with_spin_orbit_eV_per_atom": -0.087, "band_gap_with_spin_orbit_eV": 0.0, "states_at_fermi_level_with_spin_orbit_per_eV_per_atom": 1.4, "dimensions_of_bonding": 3, "is_polar": true, "nearest_neighbours_Å": {"Pt–Ga": 2.72, "Pt–Pt": 2.73, "Pd–Ga": 2.75}, "neighbours": {"Pd": "2 Ga at 2.75 Å and 10 Pt at 2.75 to 2.80 Å [anticuboctahedron]", "Pt1, Pt2 and Pt6": "12 Pt at 2.75 to 2.88 Å [anticuboctahedron]", "Pt3": "1 Ga at 2.72 Å and 11 Pt at 2.74 to 2.88 Å [cuboctahedron]", "Pt4": "11 Pt at 2.75 to 2.83 Å and 1 Pd at 2.76 Å [cuboctahedron]", "Pt5": "2 Ga at 2.72 and 2.80 Å, 8 Pt at 2.73 to 2.82 Å and 2 Pd at 2.75 and 2.77 Å [anticuboctahedron]", "Pt7": "10 Pt at 2.74 to 2.86 Å, 1 Ga at 2.78 Å and 1 Pd at 2.80 Å [cuboctahedron]", "Ga": "10 Pt (4 at 2.72, 4 at 2.78 and 2 at 2.80 Å) and 2 Pd at 2.75 Å [anticuboctahedron]"}, "lowest_mixture_of_other_formulas": [{"formula": "Pt", "share_of_atoms": 0.5}, {"formula": "Pt3Ga", "space_group": "P4/mbm", "share_of_atoms": 0.25, "formation_energy_eV_per_atom": -0.48, "structure_is_from": "the Materials Project"}, {"formula": "PdPt3", "space_group": "Cmmm", "share_of_atoms": 0.25, "formation_energy_eV_per_atom": -0.03, "structure_is_from": "Alexandria"}], "energy_above_that_mixture_meV_per_atom": 38}, "notes_on_the_results": {"notes": ["No lower state came from starting with parallel or opposed spins."]}, "run_times": {"relaxation_and_ground_state": ["The learned potential PET-MAD, first guess at the structure, which DFT may not use (16 atoms): 14 s on 4 vCPUs (AMD EPYC).", "r²SCAN single point, 2 runs (16 atoms): 55 s (48 k-points, spin-polarised) and 74 s (128 k-points, light settings) on 4 vCPUs (Intel Xeon).", "r²SCAN single point, 22 runs (16 atoms): from 16 s to 80 s (both of those: 128 k-points, spin-polarised, light settings) on 16 vCPUs, summing to 15 min.", "r²SCAN relaxation, 2 runs (16 atoms): 38 s (180 k-points, 5 steps) and 92 s (1,008 k-points, 4 steps) on 16 vCPUs (Intel Xeon).", "r²SCAN single point with band energies (16 atoms, 180 k-points, bands at 154 k-points): 46 s on 16 vCPUs (Intel Xeon).", "r²SCAN single point with density of states (16 atoms, 108 k-points, 864-point k-mesh for the density of states): 35 s on 16 vCPUs (Intel Xeon).", "r²SCAN+SOC single point with density of states (16 atoms, 108 k-points, 864-point k-mesh for the density of states): 2.5 min on 16 vCPUs (Intel Xeon).", "Together these used 5.7 vCPU-hours."]}}